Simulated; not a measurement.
{"step": "HCOO* → HCO* + O*", "face": "Ru(10-11)", "about": "Part of a network of reactions for the thermal atomic layer deposition of Ru on itself. The slab was cut from the crystal at rev-vdW-DF2's lattice (a = 2.711, c = 4.276 Å), and is 6.5 Å thick, with its lowest 50% of atoms held. In rev-vdW-DF2 its surface energy is 10% above that of the lowest face that was tried, (0001). In rev-vdW-DF2's tests of this slab with Cl, CO and an adatom, a finer k-mesh than the energies' moved an energy of adsorption by up to 0.02 eV (1.0%), a wider cell (where the site was the same) by 0.008 eV (0.4%), and more held layers by 0.09 eV (4.8%), where the percentages are of those energies' mean size.", "method": "Plane-wave PAW DFT in our DFT code. rev-vdW-DF2 made the structures and vibrations, from starts that learned potentials proposed, and r²SCAN+rVV10, optB88-vdW and RPBE are single points on those structures. optB88-vdW is close kin to rev-vdW-DF2, so their agreement shows little, and RPBE has no dispersion, so it binds large fragments too weakly. A star marks what is adsorbed. Each fragment is alone in its cell on a clean face, where a film that grows is crowded and rough. Energies are electronic, with no zero-point energy unless they say so. The slab is Ru56, with its lowest 28 atoms held, in a cell of 0.93 nm² by 22.5 Å, with a dipole correction. Its k-mesh is 2×2 shifted for structures and 3×3 for energies, which are extrapolated from a Gaussian smearing of 0.2 eV. Each energy had a search for lower electronic states. rev-vdW-DF2's also tested for a magnet, and the other methods have spin only where it found one. Wavenumbers are with the slab held still, so by the reduced mass the stretch of a bond to one of its atoms is too low, by up to about half where that atom is much the lighter. Reactants and products are each at their lowest found, and apart, from runs that aren't among those timed here. Atoms count as bonded within 1.22 times the sum of their covalent radii plus 0.1 Å, and hollows of different stacking aren't told apart.", "search": "The learned potential PET-MAD began 18 scans and 40 guesses with the bonds half made, and refined the lowest, which it also tried at 24 other places. Another learned potential climbed from 32 copies of the lowest tops. DFT tried 4 of the lowest paths, and a lower one may exist. Moves between sites and conformers are taken to be faster than the step. One calculator jumped between all these structures, which is the likely cause of any warning on its trajectory's energy.", "known_errors": ["Against 15 barriers of small molecules on Ru, Rh, Ir and NiAl, derived from measurements (three are those of functionals that match molecular beams, one of them RPBE), the mean absolute error was 0.41 eV (46% of the mean size) in rev-vdW-DF2, 0.50 (55%) in r²SCAN+rVV10, 0.35 (39%) in optB88-vdW and 0.16 (18%) in RPBE. On average rev-vdW-DF2 put the 7 from the gas 0.56 eV (77%) too low, the 5 splittings on the surface 0.29 eV (31%) too low and the 3 recombinations 0.28 eV (22%) too high. In rev-vdW-DF2, 29 differences between them of over 0.2 eV (0.87 on average) were 58% off, and 86% had the right sign. So rev-vdW-DF2 missed our pass mark (0.2 eV and 25%, with differences under 50% off and 85% right in sign). RPBE met it. Trends between faces are barely tested. No measured case had a halogen, a precursor or a large ligand, or was on Mo or a silicide.", "A random 162 steps were searched again on PET-MAD alone, about three times as hard and from another seed. In rev-vdW-DF2 its top was over 0.1 eV lower (about 14% of a typical barrier) in 24, and that much higher in 11. Only 10 of the lower ones were converged saddles that lead to the products, and those were at most 0.5 eV lower.", "As a test of the program alone, VASP made r²SCAN+rVV10 single points on the same structures for 1099 steps of smaller fragments without spin. Its barriers differed from our DFT code's by a mean 0.004 eV (0.6% of their mean size), and by at most 0.03."], "outcome": "The top is a saddle that was converged on DFT's forces, with a negative curvature along its mode. DFT relaxations from its two sides gave the structures before and after it. Those could stop at 0.05 eV/Å, so either may be a shelf and no true minimum.", "top_above_the_reactants_eV": {"rev-vdW-DF2": 0.76, "r²SCAN+rVV10": 0.76, "optB88-vdW": 0.83, "RPBE": 1.13, "range": "0.37 eV, 43% of their mean size (0.07 eV without RPBE)"}, "reaction_energy_eV": {"rev-vdW-DF2": -0.68, "r²SCAN+rVV10": -0.75, "optB88-vdW": -0.57, "RPBE": -0.29, "range": "0.46 eV, 80% of their mean size (0.18 eV without RPBE)", "signs": "agree"}, "rates": {"about": "By transition-state theory, at kT/h over the highest in free energy of the top and the two sides, with no tunnelling, diffusion or count of equivalent paths. Where two fragments meet, a constant is per site, and is to be multiplied by both coverages. The adsorbate's atoms vibrate harmonically on a rigid slab, with imaginary modes and those under 50 cm⁻¹ raised to that, which understates the entropy of what is loosely bound.", "°C": [200, 300, 400], "forward": {"rev-vdW-DF2_zero_point_change_to_the_top_eV": -0.09, "rev-vdW-DF2_prefactor_over_the_top_at_300_°C_per_s": "1.7e+12", "log10_rate_constant_per_s": {"rev-vdW-DF2": [5.0, 6.3, 7.2], "r²SCAN+rVV10": [5.0, 6.3, 7.2], "optB88-vdW": [4.3, 5.7, 6.7], "RPBE": [1.1, 3.1, 4.5], "range": [3.9, 3.2, 2.7], "range_without_RPBE": [0.7, 0.6, 0.5]}}, "backward": {"rev-vdW-DF2_zero_point_change_to_the_top_eV": 0.0, "rev-vdW-DF2_prefactor_over_the_top_at_300_°C_per_s": "1.2e+13", "log10_rate_constant_per_s": {"rev-vdW-DF2": [-2.3, 0.4, 2.3], "r²SCAN+rVV10": [-3.1, -0.2, 1.8], "optB88-vdW": [-1.9, 0.8, 2.6], "RPBE": [-2.0, 0.6, 2.5], "range": [1.2, 1.0, 0.8], "range_without_RPBE": [1.2, 1.0, 0.8]}}}, "in_rev-vdW-DF2": {"apart": {"HCOO*": "O to 1 Ru (×2)", "HCO*": "C to 2 Ru; O to 2 Ru", "O*": "O to 3 Ru"}, "along_the_path": {"before": {"eV_against_the_top_on_the_structures_mesh": -0.35, "parting_O1–C2_Å": 1.41, "bonded": "O to 2 Ru; C to 1 Ru; O to 1 Ru"}, "top": {"eV_against_the_top_on_the_structures_mesh": 0.0, "parting_O1–C2_Å": 1.88, "bonded": "O to 2 Ru; C to 1 Ru; O to 1 Ru"}, "after": {"eV_against_the_top_on_the_structures_mesh": -0.97, "parting_O1–C2_Å": 4.34, "bonded": "O to 3 Ru; C to 2 Ru; O to 2 Ru"}}, "at_the_top": {"bonds_to_the_slab_Å": {"O1–Ru(s)": [1.96, 1.99], "C2–Ru(s)": [2.07], "O4–Ru(s)": [2.09]}, "own_bonds_Å": {"C2–H3": 1.1, "C2–O4": 1.29}, "bader_charge_e": -1.1, "bader_charges_e": {"O1": -0.81, "C2": 0.67, "H3": 0.09, "O4": -1.05}, "work_function_eV": {"clean": 5.2, "with_it": 5.16}, "d_band_centre_of_the_bonded_atoms_when_clean_eV": -1.38, "largest_move_of_a_slab_atom_Å": 0.1, "wavenumbers_cm-1": "406i 133 195 319 372 399 497 519 909 1167 1220 2928", "structure_Å": "O1 0.00 0.00 1.36; C2 1.83 -0.36 1.58; H3 1.69 -0.96 2.49; O4 2.37 0.81 1.72; Ru(s) -0.46 1.45 0.08; Ru(s) -0.49 -1.40 0.07; Ru(s) 2.17 -1.32 -0.23; Ru(s) 2.22 1.40 -0.28"}}, "run_times": ["a search for a fragment's poses with the learned potential PET-MAD (60 atoms): 326 s on 16 vCPUs (AMD EPYC).", "a search for a step's saddles with the learned potential PET-MAD (60 atoms): 290 s on 16 vCPUs (AMD EPYC).", "rev-vdW-DF2 search for a saddle and its ends in our DFT code, with the learned potential PET-MAD choosing the steps, 2 runs (60 atoms): 1,047 to 1,421 s each on 16 vCPUs (AMD EPYC, Intel Xeon).", "rev-vdW-DF2 relaxation of a slab in our DFT code (56 atoms): 27 s on 16 vCPUs (AMD EPYC).", "rev-vdW-DF2 single point on a slab in our DFT code, with a search for lower electronic states, 3 runs (56 to 60 atoms): 19 to 218 s each on 16 vCPUs (AMD EPYC).", "r²SCAN+rVV10 single point on a slab in our DFT code, with a search for lower electronic states, 2 runs (56 to 60 atoms): 106 to 134 s each on 16 vCPUs (AMD EPYC).", "optB88-vdW single point on a slab in our DFT code, with a search for lower electronic states, 2 runs (56 to 60 atoms): 45 to 122 s each on 16 vCPUs (AMD EPYC, Intel Xeon).", "RPBE single point on a slab in our DFT code, with a search for lower electronic states, 2 runs (56 to 60 atoms): 26 to 65 s each on 16 vCPUs (AMD EPYC, Intel Xeon).", "searches for saddles and their ends with a learned potential, and not DFT (60 atoms): 18 s on one shared H100.", "rev-vdW-DF2 force constants of an adsorbate by finite differences in our DFT code (60 atoms): 245 s on 16 vCPUs (AMD EPYC)."]}